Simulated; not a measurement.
{"material": "amorphous SiO₂/largely crystalline HfO₂ with an oxide layer of 50% B and 50% Mo", "family": "dipole layers between amorphous silica and largely crystalline hafnia", "design": {"dopant": "Mo", "codopant": "B", "share": 50}, "added_cations_1e14_per_cm2": {"B": 3.63, "Mo": 3.63}, "method": "Learned potentials made this structure. NEP89 quenched the two films, and PET-MAD relaxed them, and then, with every mass set to 25 u, melted the middle of the stack at 5000 K, held it at 3200 K for 4.5 ps, cooled it to 1400 K in 9 ps and then to 100 K, and relaxed it. r²SCAN at 500 eV (PAW, Γ point, dipole correction) then relaxed it for up to 12 steps, towards 0.12 eV/Å. Atoms tagged 0 stayed where the potentials put them, and those tagged 2 moved as one body. The undoped stacks' and crystalline oxides' values were calculated beforehand in the DFT code, with the same PAW files. A threshold shift is the vacuum step of a blank, which is the same stack with a layer of HfO₂, less this stack's.", "check_against_measurements": "This method missed its check: for six elements, differences between mean shifts were 0.32 V off, where 0.25 was allowed and predicting no change gives 0.44. That supports a large change's direction, and not its size. The other quantities are unchecked. No measured shift was compared for B. No measured shift was compared for Mo.", "limits": "There is no silicon channel, gate metal or fixed charge, and the layer was put at the interface by hand. The potentials have no explicit long-range electrostatics. PET-MAD's energies favour large dipoles more than r²SCAN's do, so it probably exaggerates differences between layers. The slab's free faces can set its gap. The melt's height is fixed by an assumed volume for each oxide, which the added thickness mostly repeats.", "note": "This is one small glass. Its step scatters from glass to glass by 0.6 to 1.2 V, depending on the layer, so only the mean of many is a prediction. A state's shares are as the DFT code divides it among the atoms, and another division would give other shares.", "zero_of_the_shifts": "The blank only adds HfO₂ to HfO₂, which should shift nothing, yet its vacuum step lies 0.26 ± 0.05 V from that of the stack with no layer, for an unknown cause. So the zero of these shifts is unsure by about that much, and those from the blank were mostly more negative than the measured ones. This layer's mean shift is negative from the blank and positive from the stack with no layer, so the calculation doesn't show which way it moves a threshold.", "threshold_shift_of_all_cells_V": {"mean": -0.224, "standard_error": 0.072, "cells": 122, "mean_from_the_stack_with_no_layer": 0.048}, "r2SCAN": {"vacuum_step_hafnia_less_silica_eV": -1.274, "slab_gap_eV": 2.584, "highest_filled_state_shares": {"O": 0.95, "Si": 0.0, "Hf": 0.05, "B": 0.0, "Mo": 0.0}, "lowest_empty_state_shares": {"O": 0.37, "Si": 0.0, "Hf": 0.03, "B": 0.01, "Mo": 0.59}, "threshold_shift_V": -0.353, "largest_force_left_eV_per_angstrom": 0.647, "dopants": {"B": {"effective_coordination_number": 3.2, "oxygen_bond_angstrom": 1.403, "share_of_its_oxygens_on_Si": 0.23, "share_of_its_oxygens_on_Hf": 0.69}, "Mo": {"effective_coordination_number": 3.9, "oxygen_bond_angstrom": 1.781, "share_of_its_oxygens_on_Si": 0.12, "share_of_its_oxygens_on_Hf": 0.53}}, "Si_O_Si_bridges": 45, "oxygens_on_one_Si": 6, "O_O_bonds": 0}, "structure_from_the_learned_potentials": {"cell_angstrom": [10.5, 10.5, 30.0], "elements": "O O O Si O Si Si Si O O O O O O Si O Si Si O O O O O O Si O Si O O Si Si Si O Si O O O Si Si O O O O O O O O Si O O O Si O Si O O O O O O Si O Si O Si O Si O Si O Si O O O O O O O Hf O O O O O O Hf Hf Hf O Hf O Hf O O Hf O O O O O O O O O O Hf O O Hf O O O O Hf O Hf Hf O O O O Hf O Hf O O Hf O O O Hf Hf O O Hf Hf Hf Hf O Hf Hf O O Hf O O B B O O Mo O Mo O B O O O O O O O O O O O O Mo Mo B", "tags": "10100011111111100111100011000101010111110011101110101110000000100111000011211211212212221111122212121121122211221111222221211221111121222221222111111111111111111111111111", "positions_angstrom": [[6.069, 7.485, 11.514], [4.009, 0.845, 5.908], [0.635, 1.297, 12.368], [4.506, 9.771, 6.023], [3.148, 3.468, 6.376], [2.521, 4.906, 6.972], [3.961, 5.035, 9.821], [8.965, 2.961, 9.438], [5.2, 9.775, 12.448], [10.0, 5.247, 11.308], [8.084, 2.437, 13.379], [10.355, 9.551, 12.572], [3.374, 6.342, 10.613], [8.873, 7.212, 12.523], [4.692, 2.052, 13.356], [4.399, 2.02, 8.268], [7.486, 9.611, 6.215], [3.633, 1.998, 9.77], [0.587, 9.664, 19.13], [4.171, 0.61, 10.42], [7.742, 9.522, 12.166], [7.993, 0.663, 6.073], [10.472, 0.589, 6.458], [8.596, 8.468, 5.8], [6.323, 9.094, 11.533], [7.879, 6.257, 10.2], [9.773, 7.464, 6.356], [3.448, 8.718, 5.312], [9.188, 4.302, 8.486], [3.82, 10.31, 11.793], [3.411, 1.947, 6.971], [8.553, 5.88, 11.634], [0.634, 7.739, 5.467], [1.013, 2.385, 11.238], [2.069, 1.305, 7.629], [2.916, 8.942, 11.627], [1.542, 6.597, 12.271], [9.134, 8.716, 11.948], [0.762, 5.162, 12.319], [7.749, 2.934, 10.551], [2.666, 6.396, 6.264], [0.243, 10.16, 8.853], [9.359, 8.581, 10.349], [2.063, 1.801, 10.168], [1.542, 3.799, 11.906], [9.349, 5.873, 6.283], [6.165, 9.651, 10.017], [2.314, 7.473, 11.121], [1.334, 7.863, 9.899], [8.902, 1.745, 8.352], [3.812, 3.51, 10.347], [9.834, 4.478, 6.997], [5.557, 5.172, 10.031], [7.33, 3.177, 12.139], [10.24, 2.714, 10.351], [1.863, 9.152, 7.152], [10.144, 7.732, 7.933], [6.03, 9.548, 5.442], [9.42, 3.087, 6.192], [0.948, 4.583, 7.146], [9.185, 1.55, 6.751], [3.348, 5.159, 8.329], [6.3, 6.579, 10.172], [7.209, 9.273, 7.777], [2.166, 7.961, 6.038], [5.762, 2.664, 12.298], [0.029, 8.584, 9.255], [7.59, 4.789, 12.371], [1.078, 0.036, 7.514], [4.611, 9.432, 7.621], [5.838, 8.989, 8.575], [5.655, 7.423, 8.964], [7.573, 0.074, 15.928], [7.194, 2.788, 16.404], [1.65, 4.361, 24.636], [3.096, 0.756, 20.83], [0.92, 4.492, 17.297], [4.089, 0.852, 24.686], [9.856, 0.904, 19.324], [9.107, 5.665, 19.529], [1.685, 2.615, 22.679], [2.082, 2.163, 16.198], [1.649, 0.861, 24.632], [6.901, 7.856, 24.636], [5.034, 0.916, 17.312], [5.526, 4.356, 23.162], [0.278, 4.358, 23.16], [8.194, 6.104, 24.26], [0.378, 4.438, 20.826], [7.41, 2.699, 20.621], [10.107, 3.242, 15.366], [1.916, 6.101, 20.47], [5.748, 5.577, 14.75], [4.091, 4.354, 24.686], [5.526, 0.854, 23.163], [9.339, 0.857, 24.688], [8.352, 0.923, 20.746], [1.687, 9.606, 22.678], [6.494, 2.977, 18.775], [9.342, 4.356, 24.686], [0.566, 0.94, 21.015], [8.292, 7.885, 20.721], [9.658, 2.609, 22.87], [5.473, 1.137, 14.462], [6.0, 6.142, 19.114], [8.193, 9.604, 24.262], [9.663, 9.609, 22.872], [4.41, 2.604, 22.873], [7.221, 9.658, 20.526], [3.082, 7.766, 20.846], [6.936, 6.107, 22.677], [9.661, 6.107, 22.867], [0.551, 7.826, 21.026], [4.64, 4.427, 19.354], [5.795, 7.86, 21.076], [2.119, 2.52, 20.585], [8.192, 2.606, 24.263], [4.411, 9.603, 22.87], [6.937, 9.601, 22.679], [6.901, 4.358, 24.633], [1.651, 7.855, 24.63], [4.543, 0.633, 19.327], [1.687, 6.103, 22.674], [9.798, 8.021, 19.366], [1.14, 2.147, 18.812], [4.411, 6.104, 22.87], [0.275, 0.86, 23.163], [5.839, 0.91, 20.889], [5.882, 9.466, 19.055], [5.836, 4.299, 20.994], [8.638, 1.765, 15.193], [1.965, 9.532, 20.572], [9.343, 7.854, 24.682], [3.781, 2.561, 19.217], [0.278, 7.855, 23.158], [5.529, 7.854, 23.163], [2.942, 6.103, 24.258], [2.941, 2.606, 24.261], [4.091, 7.853, 24.686], [7.348, 6.081, 20.613], [2.942, 9.603, 24.26], [6.935, 2.605, 22.68], [6.898, 0.855, 24.633], [4.615, 7.781, 19.465], [9.23, 3.057, 19.571], [5.199, 9.021, 15.82], [9.502, 4.397, 20.234], [10.114, 4.559, 14.938], [4.056, 3.28, 14.215], [3.252, 5.53, 15.798], [0.192, 6.423, 16.967], [9.411, 7.585, 17.384], [0.756, 2.715, 17.069], [5.237, 3.996, 17.178], [10.471, 0.338, 13.096], [9.805, 1.494, 17.164], [0.201, 4.969, 13.814], [8.644, 9.732, 19.029], [8.404, 4.368, 21.263], [9.559, 5.465, 15.798], [3.393, 9.472, 19.043], [1.212, 7.241, 15.933], [0.92, 6.705, 18.729], [3.491, 1.092, 12.79], [3.482, 6.073, 19.005], [9.944, 0.596, 14.303], [3.005, 4.369, 20.76], [5.798, 0.091, 15.928], [4.591, 4.583, 15.449], [6.423, 3.182, 17.405]]}, "structure_after_r2SCAN": {"cell_angstrom": [10.5, 10.5, 30.0], "elements": "O O O Si O Si Si Si O O O O O O Si O Si Si O O O O O O Si O Si O O Si Si Si O Si O O O Si Si O O O O O O O O Si O O O Si O Si O O O O O O Si O Si O Si O Si O Si O Si O O O O O O O Hf O O O O O O Hf Hf Hf O Hf O Hf O O Hf O O O O O O O O O O Hf O O Hf O O O O Hf O Hf Hf O O O O Hf O Hf O O Hf O O O Hf Hf O O Hf Hf Hf Hf O Hf Hf O O Hf O O B B O O Mo O Mo O B O O O O O O O O O O O O Mo Mo B", "tags": "10100011111111100111100011000101010111110011101110101110000000100111000011211211212212221111122212121121122211221111222221211221111121222221222111111111111111111111111111", "positions_angstrom": [[6.108, 7.492, 11.505], [4.009, 0.845, 5.908], [0.735, 1.286, 12.295], [4.506, 9.771, 6.023], [3.148, 3.468, 6.376], [2.521, 4.906, 6.972], [4.037, 5.067, 9.793], [8.974, 2.962, 9.426], [5.245, 9.773, 12.443], [10.084, 5.406, 11.122], [8.251, 2.577, 13.328], [10.275, 9.664, 12.817], [3.504, 6.404, 10.571], [8.904, 7.258, 12.524], [4.888, 1.963, 13.456], [4.399, 2.02, 8.268], [7.486, 9.611, 6.215], [3.672, 2.06, 9.779], [0.947, 10.595, 18.858], [4.195, 0.693, 10.464], [7.779, 9.56, 12.092], [7.993, 0.663, 6.073], [10.472, 0.589, 6.458], [8.596, 8.468, 5.8], [6.356, 9.101, 11.512], [7.933, 6.383, 10.128], [9.773, 7.464, 6.356], [3.448, 8.718, 5.312], [9.188, 4.302, 8.486], [3.879, 10.364, 11.821], [3.411, 1.947, 6.971], [8.63, 5.976, 11.54], [0.634, 7.739, 5.467], [1.039, 2.45, 11.221], [2.069, 1.305, 7.629], [2.964, 9.016, 11.576], [1.631, 6.696, 12.153], [9.197, 8.784, 12.016], [0.804, 5.298, 12.177], [7.745, 2.919, 10.508], [2.666, 6.396, 6.264], [0.243, 10.16, 8.853], [9.575, 8.592, 10.457], [2.088, 1.918, 10.124], [1.538, 3.878, 11.888], [9.349, 5.873, 6.283], [6.137, 9.667, 10.008], [2.433, 7.547, 11.025], [1.494, 7.897, 9.758], [8.902, 1.745, 8.352], [3.891, 3.559, 10.367], [9.834, 4.478, 6.997], [5.643, 5.173, 9.977], [7.418, 3.22, 12.095], [10.231, 2.75, 10.375], [1.863, 9.152, 7.152], [10.144, 7.732, 7.933], [6.03, 9.548, 5.442], [9.42, 3.087, 6.192], [0.948, 4.583, 7.146], [9.185, 1.55, 6.751], [3.348, 5.159, 8.329], [6.34, 6.6, 10.156], [7.209, 9.273, 7.777], [2.166, 7.961, 6.038], [5.905, 2.591, 12.354], [0.112, 8.577, 9.241], [7.697, 4.837, 12.237], [1.078, 0.036, 7.514], [4.611, 9.432, 7.621], [5.838, 8.989, 8.575], [5.655, 7.423, 8.964], [7.726, 0.62, 16.14], [7.274, 3.375, 16.12], [2.0, 5.356, 24.326], [3.43, 1.824, 20.57], [1.105, 5.346, 16.991], [4.438, 1.847, 24.376], [10.188, 1.785, 19.094], [9.446, 6.626, 19.199], [2.035, 3.61, 22.37], [2.099, 3.021, 15.815], [1.998, 1.856, 24.323], [7.251, 8.851, 24.327], [5.054, 1.761, 16.994], [5.876, 5.35, 22.853], [0.628, 5.353, 22.851], [8.544, 7.099, 23.951], [0.723, 5.372, 20.494], [7.757, 3.645, 20.335], [9.947, 3.977, 15.427], [2.276, 7.126, 20.146], [5.926, 5.692, 14.182], [4.441, 5.349, 24.377], [5.876, 1.848, 22.854], [9.689, 1.852, 24.379], [8.692, 1.871, 20.495], [2.037, 10.601, 22.369], [6.73, 3.548, 18.517], [9.692, 5.351, 24.377], [0.922, 1.914, 20.743], [8.644, 8.829, 20.428], [10.008, 3.604, 22.561], [5.582, 0.904, 14.52], [6.352, 7.108, 18.806], [8.542, 10.599, 23.952], [10.012, 10.604, 22.563], [4.759, 3.599, 22.564], [7.549, 10.613, 20.225], [3.445, 8.768, 20.46], [7.286, 7.102, 22.368], [10.01, 7.102, 22.558], [0.912, 8.783, 20.713], [4.947, 5.464, 19.053], [6.125, 8.942, 20.677], [2.408, 3.567, 20.283], [8.541, 3.601, 23.954], [4.761, 10.598, 22.561], [7.287, 10.596, 22.37], [7.251, 5.353, 24.324], [2.001, 8.85, 24.32], [4.881, 1.768, 19.108], [2.037, 7.098, 22.365], [10.149, 8.943, 19.061], [1.447, 3.04, 18.527], [4.761, 7.099, 22.561], [0.625, 1.855, 22.854], [6.184, 1.887, 20.667], [6.289, 10.63, 18.647], [6.196, 5.263, 20.651], [8.815, 2.183, 15.201], [2.345, 10.548, 20.28], [9.692, 8.849, 24.373], [4.022, 3.617, 18.901], [0.628, 8.85, 22.849], [5.879, 8.848, 22.854], [3.292, 7.098, 23.949], [3.291, 3.6, 23.952], [4.441, 8.848, 24.377], [7.695, 7.041, 20.3], [3.292, 10.598, 23.951], [7.284, 3.599, 22.371], [7.248, 1.85, 24.324], [4.965, 8.824, 19.002], [9.53, 4.035, 19.224], [5.395, 9.322, 16.653], [9.835, 5.351, 19.912], [10.087, 5.22, 14.83], [4.408, 3.229, 14.355], [3.468, 5.779, 15.208], [0.457, 7.287, 16.655], [9.78, 8.564, 17.048], [0.891, 3.569, 16.835], [5.574, 4.833, 16.977], [10.532, 0.492, 13.179], [10.042, 2.196, 17.032], [0.155, 5.263, 13.631], [8.995, 10.639, 18.779], [8.76, 5.338, 20.96], [9.756, 6.334, 15.541], [3.781, 10.569, 18.814], [1.556, 7.943, 15.587], [1.252, 7.599, 18.39], [3.609, 1.117, 12.872], [3.824, 7.086, 18.65], [10.14, 0.961, 14.383], [3.357, 5.408, 20.476], [5.963, 0.418, 16.248], [4.857, 4.844, 15.154], [6.627, 3.857, 17.168]]}, "run_times": ["melt and quench of 2 cells with the learned potential PET-MAD, 64 runs (170 atoms): 2,168 to 5,358 s each on 4 vCPUs (AMD EPYC, Intel Xeon).", "r²SCAN relaxation, 128 runs (170 atoms): 112 to 1,341 s each on 16 vCPUs (AMD EPYC, Intel Xeon).", "HSE06 single point, 4 runs (170 atoms): 652 to 922 s each on 16 vCPUs (AMD EPYC, Intel Xeon)."]}